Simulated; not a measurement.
{"formula": "Na2TeO4", "space_group": "Pbcn", "property": "refractive index and optical absorption", "method": {"name": "r²SCAN by independent particles, moved to HSE06's gap, without excitons, local fields, phonons or spin–orbit coupling", "program": "dft", "known_error": "In our tests on 54 crystals with direct gaps over 1.2 eV, it missed the refractive index measured below the gap by 3% on average, while Abbe numbers were about a quarter too high, and absorption near the edge was often only half the measured."}, "notes": ["If p, d or f levels of Te form a band edge, spin–orbit coupling mixes them, which can brighten a weak or forbidden transition, though not one that parity forbids, and can shrink the spread between polarisations.", "The onsets share the error of HSE06's gap. In our tests on 150 semiconductors to which it gave 1 to 4 eV, HSE06 missed the measured gap by 0.3 eV on average, and was up to about 1 eV too narrow in ionic ones.", "The remaining notes are on the crystal's structure and ground state.", "The gap in r²SCAN is typically 20 to 30% too narrow, by our tests."], "values": {"refractive_index_at_long_wavelengths": 1.73, "electronic_permittivity": 2.99, "refractive_index_at_589_nm": 1.76, "refractive_index_at_589_nm_by_polarisation": {"along a": 1.71, "along b": 1.77, "along c": 1.8}, "birefringence_at_long_wavelengths": 0.082, "birefringence_at_589_nm": 0.092, "abbe_number": 35, "onset_of_direct_absorption_at_1_per_μm_eV": 4.5, "onset_above_band_gap_eV": 0.6, "onset_of_direct_absorption_at_10_per_μm_eV": 5.07, "direct_absorption_at_589_nm_per_μm": 0, "efficiency_of_an_ideal_solar_cell_0.5_μm_thick_by_direct_absorption_percent": 0.0}, "structure": {"cell": {"a": 5.736, "b": 12.151, "c": 5.214}, "sites": [["Na", "4c", 0, 0.1415, 0.25], ["Na", "4c", 0, 0.7247, 0.25], ["Te", "4c", 0, 0.4282, 0.25], ["O", "8d", 0.1791, 0.4494, 0.5716], ["O", "8d", 0.2024, 0.3256, 0.1119]], "relaxed_in": "r²SCAN", "starting_structure": "a measured one from the Crystallography Open Database"}, "ground_state": {"method": "r²SCAN", "program": "dft", "energy_above_hull_meV_per_atom": 0, "magnetic_order": "none"}, "notes_on_the_results": {"notes": ["Every transition is moved up by 1.11 eV, which makes the least direct gap 3.89 eV, as in HSE06. That is also its band gap.", "The transition across r²SCAN's least direct gap, at Γ, is forbidden or nearly so: its Kane energy 2|p|²/m is under 0.01 eV. The first transition at that point whose mean Kane energy is 1 eV or more lies 0.75 eV higher.", "Direct absorption that is under 1 per μm, but can still matter in a thick piece, begins at the least direct gap of 3.89 eV.", "Some polarisation reaches 1 per μm at 4.04 eV, and at 4.72 eV all of them do, a spread of 0.68 eV. By axis, it is first reached at 4.72 eV along a, 4.62 eV along b and 4.04 eV along c.", "Up to 11 eV, the mean ε₂, smoothed, has peaks of 1.8 at 5.9 eV, 1.1 at 7.1 eV and 4.5 at 10.2 eV."]}, "run_times": {"this_property": ["HSE06 single point with band energies (28 atoms, 24 k-points, bands at 4 k-points): 39 s on 16 vCPUs (Intel Xeon).", "r²SCAN single point with independent-particle optics, 2 runs (28 atoms, 48 k-points): 30 s (1 k-point for the optics, 43 empty bands) and 12 min (80 empty bands) on 4 vCPUs (AMD EPYC).", "Together these used 59 vCPU-minutes."]}}